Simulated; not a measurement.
{"formula": "GaAs", "space_group": "P4_2/mnm", "property": "Bader charges", "method": {"name": "r²SCAN+rVV10, with Bader's analysis of the density", "program": "our DFT code", "known_error": "In our tests on over 100 crystals, our DFT code's and VASP's mean charges of an element differed by 0.01 e in the median, and by about 0.3 e at most, in perchlorates, where our DFT code's match a calculation with all the electrons."}, "notes": ["A Bader charge is not an oxidation state: in a salt it's usually smaller, and in an alloy it also counts how the atoms share the space.", "Our own script averages the atoms' charges, and gives any maximum of the density on a bond between two like atoms of a non-metal or metalloid to those atoms."], "caution": "The crystal's structure or ground state is in some doubt; see the notes after the results.", "values": {"mean_charges_e": {"Ga": 0.77, "As": -0.77}, "mean_basin_volumes_Å3": {"Ga": 17.1, "As": 30.4}}, "structure": {"cell": {"a": 6.891, "c": 3.998}, "sites": [["Ga", "4f", 0.1755, 0.1755, 0], ["As", "4g", 0.1832, 0.8168, 0]], "relaxed_in": "r²SCAN+rVV10", "starting_structure": "a calculated one from the Alexandria database"}, "ground_state": {"method": "r²SCAN+rVV10", "program": "our DFT code", "energy_above_hull_meV_per_atom": 94, "magnetic_order": "none"}, "notes_on_the_results": {"notes": ["The remaining notes are on the crystal's structure and ground state.", "The crystal lies 94 meV per atom above another structure of this formula, a measured one (COD 9008845) in space group F-43m.", "At its size, the gap in r²SCAN+rVV10 is typically 20 to 40% too narrow, by our tests, and can be under half the real one."]}, "run_times": {"this_property": ["Our DFT code, r²SCAN+rVV10 single point with Bader charges (8 atoms, 192 k-points): 18 s on 4 vCPUs (AMD EPYC)."]}}